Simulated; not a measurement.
{"formula": "K3AgMgCl6", "space_group": "R-3m", "property": "band gap", "method": {"name": "HSE06, without phonons or spin–orbit coupling, but for the values that name the coupling", "program": "dft"}, "notes": ["Coordinates of k are in the reciprocal axes of the conventional cell."], "structure": {"cell": {"a": 12.653, "c": 6.698}, "sites": [["K", "9d", 0.5, 0, 0.5], ["Ag", "3b", 0, 0, 0.5], ["Mg", "3a", 0, 0, 0], ["Cl", "18h", 0.0928, 0.9072, 0.2214]], "relaxed_in": "r²SCAN+rVV10", "starting_structure": "a calculated one, made by putting other elements into a structure from the Materials Project or the Crystallography Open Database and relaxing it with the learned potential PET-OMat"}, "values": {"band_gap_eV": 4.87, "gap_type": "indirect", "valence_top_at": "zone-boundary point k = (0.5, 0.5, 0)", "conduction_bottom_at": "Γ", "least_direct_gap_eV": 4.91, "least_direct_gap_at": "Γ", "band_gap_with_spin_orbit_eV": 4.84}, "ground_state": {"method": "r²SCAN+rVV10", "program": "dft", "energy_above_hull_meV_per_atom": 72, "band_gap_eV": 3.83, "magnetic_order": "none"}, "notes_on_the_results": {"notes": ["The gap with spin–orbit coupling is HSE06's, less the 0.03 eV that the coupling takes from the gap in r²SCAN on this structure."], "on_the_method": {"known_error": "In our tests on ten ionic halides to which it gave 4 to 6 eV, HSE06 was 1.1 to 2.6 eV narrower than the measured band gap."}}, "run_times": {"this_property": ["HSE06 single point with band energies (11 atoms, 3×3×3 k-mesh, bands at 5 k-points): 21 s on 16 vCPUs (Intel Xeon).", "r²SCAN single point, 2 runs (11 atoms): 6 s (32 k-points) and 13 s (135 k-points) on 4 vCPUs (Intel Xeon).", "r²SCAN single point with band energies, 2 runs (11 atoms, 32 k-points): 20 s (bands at 33 k-points) and 20 s (bands at 34 k-points) on 4 vCPUs (Intel Xeon).", "r²SCAN+SOC single point with band energies (11 atoms, 32 k-points, with a search for the band edges over many further k-points): 14 s on 16 vCPUs (Intel Xeon).", "Together these used 13 vCPU-minutes.", "Of these, the runs added for a study of the band edges with spin–orbit coupling (methods run: r²SCAN, r²SCAN+SOC) used 7.7 vCPU-minutes.", "A calculation may also rest on runs that weren't added for it."]}}